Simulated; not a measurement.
{"formula": "CoTiSe4", "space_group": "P2/m", "property": "electric field gradients and quadrupole couplings", "method": {"name": "r²SCAN+rVV10", "program": "dft", "known_error": "In our tests on 74 crystals, 83 quadrupole couplings of various elements lay typically 10% from the measured ones, and within 25% four times in five, though small ones can be far off."}, "notes": ["The gradients are for atoms at rest. Vzz is the tensor's principal value of largest size. A coupling is the size of eQVzz/h, for the isotope's tabulated quadrupole moment Q (Stone, IAEA, INDC(NDS)-0833, 2021). A site's number counts its element's sites in the structure's order."], "caution": "Some of these results are doubtful; see the notes after them.", "values": {"sites": {"Co": {"Vzz_1e21_V_per_m2": 3.11, "asymmetry": 0.46, "Vzz_axis": "along a", "isotope": "59Co", "quadrupole_coupling_size_MHz": 31.6, "highest_NQR_line_MHz": 6.62}, "Ti": {"Vzz_1e21_V_per_m2": -3.27, "asymmetry": 0.1, "isotope": "49Ti", "quadrupole_coupling_size_MHz": 19.5, "highest_NQR_line_MHz": 4.18}, "Se1": {"Vzz_1e21_V_per_m2": 18.7, "asymmetry": 0.61}, "Se2": {"Vzz_1e21_V_per_m2": -19.0, "asymmetry": 0.22}}}, "structure": {"cell": {"a": 5.747, "b": 3.451, "c": 6.17, "beta": 91.2}, "sites": [["Co", "1a", 0, 0, 0], ["Ti", "1e", 0.5, 0.5, 0], ["Se", "2m", 0.3187, 0, 0.7485], ["Se", "2n", 0.1498, 0.5, 0.2342]], "relaxed_in": "r²SCAN+rVV10", "starting_structure": "a calculated one from the Alexandria database"}, "ground_state": {"method": "r²SCAN+rVV10", "program": "dft", "energy_above_hull_meV_per_atom": 94, "magnetic_order": "none"}, "notes_on_the_results": {"notes": ["By Löwdin's projections, Co's d orbitals hold 7.81 electrons, and dxy + dx²−y² − (dxz + dyz)/2 − dz² is +0.02, with z along the axis of Vzz. These counts move charge from anions to cations, so they compare only between sites with like neighbours, and to about 0.03 electron. A positive imbalance makes Vzz more positive, but uneven p orbitals, which aren't counted, often outweigh it.", "At Ti, Se1 and Se2, a coarser mesh of k-points may change the gradient by up to a quarter, or by 0.04 × 10²¹ V/m² where it is small."]}, "run_times": {"this_property": ["r²SCAN+rVV10 single point with electric field gradients, 2 runs (6 atoms): 29 s (1,456 k-points) and 50 s (3,094 k-points) on 16 vCPUs (Intel Xeon).", "r²SCAN+rVV10 single point (6 atoms, 672 k-points): 23 s on 16 vCPUs (Intel Xeon).", "Together these used 27 vCPU-minutes."]}}